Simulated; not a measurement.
{"formula": "BiNi2ScO6", "space_group": "R3", "property": "relaxed structure and formation energy", "method": {"name": "r²SCAN+U (U = 2.4 eV on Ni)", "program": "dft", "known_error": "On oxides and halides with a U in our tests, it missed measured formation enthalpies by 0.03 eV per atom and volumes by 1% on average. Its competing phases and elements may have used any of our builds. Put on one zero, their energies agreed within 0.13 meV per atom in nine of ten, but about one magnetic run in fifty ended in another state."}, "notes": ["A learned potential took the relaxation's first steps, and DFT finished it. No distortion of lower symmetry was looked for, except any that an order of spins or orbitals brings, so the crystal may be unstable against one.", "The values with spin–orbit coupling rest on a further run, with no atom moved and the spins started along c. All the others leave it out. In our tests on four compounds of Pb, formation energies lay 0.12 eV per atom below measured enthalpies on average without the coupling, and 0.03 below with it.", "The hull is built from a list of measured and predicted phases of these elements, in the same method. Most of those were relaxed by a learned potential and then loosely by DFT, which in a few left the potential's cell as it was.", "The energies of the metals with a U, and of O₂, F₂ and Cl₂, each have a shift that is fitted to measured formation enthalpies.", "A label such as Ni1 counts that element's sites, in the structure's order.", "Our list of phases has no other structure of this formula, so none was compared.", "In our tests on oxides of divalent Mn or Ni, the gap in r²SCAN with a U was mostly too narrow, by up to 1.8 eV.", "r²SCAN+U can choose the wrong magnetic order, or give one to a crystal that really has none."], "values": {"formation_energy_eV_per_atom": -1.838, "energy_above_hull_meV_per_atom": 7, "band_gap_eV": 1.52, "gap_is_direct": false, "least_direct_gap_eV": 1.62, "density_g_per_cm3": 6.83, "volume_Å3_per_atom": 11.36, "magnetic_order": "ferrimagnetic", "kind_of_order_is_decided_in_this_method": true, "net_moment_μB_per_formula_unit": 0.0, "formation_energy_with_spin_orbit_eV_per_atom": -1.792, "band_gap_with_spin_orbit_eV": 1.54, "dimensions_of_bonding": 3, "is_polar": true, "nearest_neighbours_Å": {"Ni–O": 2.04, "Sc–O": 2.06, "Bi–O": 2.08}, "neighbours": {"Bi": "6 O (3 at 2.08 and 3 at 2.16 Å) [BiO₆ octahedron, angles 79 to 103°]", "Ni1": "6 O (3 at 2.04 and 3 at 2.14 Å) [NiO₆ octahedron, angles 80 to 100°]", "Ni2": "6 O (3 at 2.05 and 3 at 2.12 Å) [NiO₆ octahedron, angles 81 to 100°]", "Sc": "6 O (3 at 2.06 and 3 at 2.20 Å) [ScO₆ octahedron, angles 77 to 104°]", "O1": "2 Ni at 2.05 and 2.14 Å, 1 Sc at 2.06 Å and 1 Bi at 2.16 Å", "O2": "2 Ni at 2.04 and 2.12 Å, 1 Bi at 2.08 Å and 1 Sc at 2.20 Å"}, "shortest_distances_of_other_pairs_Å": {"Bi–Ni": 2.89, "Ni–Sc": 2.93, "Bi–Sc": 3.82, "Ni–Ni": 3.84}, "lowest_mixture_of_other_formulas": [{"formula": "Ni7O8", "space_group": "Fm-3m", "share_of_atoms": 0.429, "formation_energy_eV_per_atom": -1.166, "structure_is_from": "our own calculations"}, {"formula": "BiO2", "space_group": "C2/c", "share_of_atoms": 0.3, "formation_energy_eV_per_atom": -1.199, "structure_is_from": "the Materials Project"}, {"formula": "Sc2O3", "space_group": "Ia-3", "share_of_atoms": 0.25, "formation_energy_eV_per_atom": -3.946, "structure_is_from": "the Materials Project"}, {"formula": "O2", "share_of_atoms": 0.021}], "energy_above_that_mixture_meV_per_atom": 7}, "structure": {"cell": {"a": 5.264, "c": 14.206}, "sites": [["Bi", "3a", 0, 0, 0], ["Ni", "3a", 0, 0, 0.2038], ["Ni", "3a", 0, 0, 0.7028], ["Sc", "3a", 0, 0, 0.4963], ["O", "9b", 0.0357, 0.6751, 0.7697], ["O", "9b", 0.0375, 0.3615, 0.2703]], "relaxed_in": "r²SCAN+U (U = 2.4 eV on Ni)", "before_relaxation": {"source": "a calculated one from the Alexandria database", "space_group": "R3", "cell": {"a": 5.326, "c": 14.359}, "sites": [["Bi", "3a", 0, 0, 0], ["Ni", "3a", 0, 0, 0.2043], ["Ni", "3a", 0, 0, 0.7036], ["Sc", "3a", 0, 0, 0.4958], ["O", "9b", 0.0337, 0.6738, 0.7697], ["O", "9b", 0.0396, 0.3633, 0.2693]]}}, "notes_on_the_results": {"notes": ["Through its 6 O, Bi shares a face with 1 Ni, edges with 3 Ni, and corners with 3 Ni and 6 Sc. Through its 6 O, Ni1 shares a face with 1 Bi, edges with 3 Sc, and corners with 3 Bi and 6 Ni (Ni–O–Ni 135°). Through its 6 O, Ni2 shares a face with 1 Sc, edges with 3 Bi, and corners with 6 Ni (Ni–O–Ni 135°) and 3 Sc. Through its 6 O, Sc shares a face with 1 Ni, edges with 3 Ni, and corners with 6 Bi and 3 Ni.", "The formation energy is relative to rhombohedral Bi, Ni's fitted energy, hcp Sc (ferromagnetic in r²SCAN, unlike the real metal; the moments lower that metal by about 40 meV per Sc atom) and O₂'s fitted energy.", "The relaxed crystal is itself among the listed phases, one from Alexandria.", "Its opposed Ni moments are equal, as in an antiferromagnet, and it counts as ferrimagnetic only because no symmetry relates their sites.", "Occupations of the d shells' natural orbitals, out of 1 for each spin, with U = 2.4 eV on Ni: Ni1, majority 1.00 × 2, 0.99 × 3 and minority 0.99 × 3, 0.15 × 2; Ni2, majority 1.00 × 2, 0.99 × 3 and minority 0.99 × 3, 0.15 × 2.", "The band gap runs from the top of the valence bands at a point near k = (0.54, −0.17, 0.63) in the spin of the negative moments to the bottom of the conduction bands at Γ in the other. The least direct gap within one spin lies at Γ. Here k is in the reciprocal axes of the conventional cell."]}, "run_times": {"relaxation_and_ground_state": ["The learned potential PET-OMat, first guess at the structure, which DFT may not use (10 atoms): 9 s on 4 vCPUs (Intel Xeon).", "r²SCAN+U single point, 10 runs: from 9 s (10 atoms, 98 k-points, light settings) to 40 s (10 atoms, 7×7×7 k-mesh, spin-polarised) on 4 vCPUs (AMD EPYC), summing to 3.1 min.", "r²SCAN+U single point, 4 runs (20 atoms, spin-polarised, light settings): from 12 s (54 k-points) to 18 s (64 k-points) on 16 vCPUs (AMD EPYC), summing to 62 s.", "r²SCAN+U relaxation, 2 runs (10 atoms, spin-polarised): 14 s (196 k-points, 5 steps) and 22 s (98 k-points, 6 steps) on 16 vCPUs.", "r²SCAN+U single point with band energies, 2 runs (10 atoms, 7×7×7 k-mesh, spin-polarised): 13 s (bands at 26 k-points) and 20 s (bands at 92 k-points) on 16 vCPUs (AMD EPYC).", "r²SCAN+U single point with band energies (10 atoms, 4×4×4 k-mesh, bands at 12 k-points, spin-polarised): 16 s on 4 vCPUs (AMD EPYC).", "r²SCAN+U+SOC single point with band energies (10 atoms, 4×4×4 k-mesh, bands at 12 k-points): 1.7 min on 4 vCPUs (AMD EPYC).", "Together these used 56 vCPU-minutes."]}}